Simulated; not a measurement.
{"formula": "CsCm2Ti2NbO10", "space_group": "Cm", "property": "relaxed structure and formation energy", "method": {"name": "r²SCAN", "program": "dft", "known_error": "On compounds of Pa to Cm in our tests, with or without rVV10, it missed over 50 measured formation enthalpies by 0.07 to 0.08 eV per atom and 147 volumes by 2.2% on average."}, "notes": ["DFT took every step of the relaxation. No distortion of lower symmetry was looked for, except any that an order of spins or orbitals brings, so the crystal may be unstable against one.", "The values with spin–orbit coupling rest on a further run, with no atom moved and the spins started along c. All the others leave it out. With Pa to Cm we haven't tested the coupling's effect on the formation energy against measurement, and it can differ much between functionals and between programs.", "The hull is built from a list of measured and predicted phases of these elements, in the same method. Most of those were relaxed by a learned potential and then loosely by DFT, which in a few left the potential's cell as it was.", "In our tests the cohesive energies of 22 transition metals missed by 0.4 eV per atom on average, and a compound carries its elements' errors in proportion.", "In our tests the cohesive energies of Th to Cm missed by up to 1 eV per atom.", "The density takes Cm's mass number as 247.", "A label such as Cm1 counts that element's sites, in the structure's order.", "Our list of phases has no other structure of this formula, so none was compared.", "Nearly all the compounds of Cm from which the hull is built are copies of like elements' compounds, so a missing competing phase is likelier than usual.", "Curium has no stable isotope, so this crystal is radioactive.", "Its gap is called direct or indirect in the zone of the magnetic cell, which is twice as large as the crystal's primitive cell and folds its bands.", "The gap in r²SCAN is typically 20 to 30% too narrow, by our tests.", "With spin–orbit coupling a gap in r²SCAN is usually too narrow, so it needn't be nearer the real one than the gap without.", "r²SCAN can choose the wrong magnetic order, or give one to a crystal that really has none."], "caution": "Some of these results are doubtful; see the notes after them.", "values": {"formation_energy_eV_per_atom": -3.223, "energy_above_hull_meV_per_atom": 47, "cohesive_energy_eV_per_atom": 6.5, "band_gap_eV": 2.02, "gap_is_direct": true, "least_direct_gap_eV": 2.02, "density_g_per_cm3": 7.1, "volume_Å3_per_atom": 14.27, "magnetic_order": "antiferromagnetic", "kind_of_order_is_decided_in_this_method": true, "net_moment_μB_per_formula_unit": 0.0, "formation_energy_with_spin_orbit_eV_per_atom": -3.21, "band_gap_with_spin_orbit_eV": 1.75, "dimensions_of_bonding": 3, "is_polar": true, "nearest_neighbours_Å": {"Ti–O": 1.68, "Nb–O": 1.76, "Cm–O": 2.36, "Cs–O": 3.11}, "neighbours": {"Cs": "8 O at 3.11 to 3.27 Å [CsO₈ cube]", "Cm1": "10 O at 2.36 to 3.06 Å [2 more O at 3.29 Å]", "Cm2": "12 O at 2.41 to 3.04 Å [CmO₁₂ cuboctahedron]", "Ti1": "6 O at 1.85 to 2.01 Å [TiO₆ octahedron, angles 82 to 97°]", "Ti2": "6 O (1 at 1.68, 4 at 1.99 to 2.01 and 1 at 2.49 Å) [TiO₆ octahedron, uneven bonds, angles 72 to 106°]", "Nb": "6 O (5 at 1.76 to 2.01 and 1 at 2.33 Å) [NbO₆ octahedron, uneven bonds, angles 74 to 105°]", "O1": "1 Ti at 2.01 Å, 1 Nb at 2.33 Å and 4 Cm (1 at 2.41, 2 at 2.73 and 1 at 3.04 Å)", "O2": "2 Ti at 1.85 and 2.49 Å and 4 Cm (1 at 2.60, 2 at 2.76 and 1 at 2.95 Å)", "O3": "1 Ti at 1.68 Å and 4 Cs (2 at 3.11, 1 at 3.12 and 1 at 3.13 Å)", "O4": "1 Nb at 1.76 Å and 4 Cs (2 at 3.25, 1 at 3.26 and 1 at 3.27 Å)", "O5": "2 Ti at 1.87 and 2.00 Å (168° apart) and 3 Cm (1 at 2.51, 1 at 2.83 and 1 at 3.06 Å)", "O6": "2 Nb at 1.96 and 2.01 Å (151° apart) and 2 Cm at 2.54 and 2.81 Å", "O7": "2 Ti at 1.99 and 2.01 Å (148° apart) and 2 Cm at 2.36 and 2.43 Å"}, "shortest_distances_of_other_pairs_Å": {"Cm–Ti": 3.26, "Cm–Nb": 3.45, "Cs–Cs": 3.85, "Cm–Cm": 3.85, "Ti–Ti": 3.85, "Nb–Nb": 3.85}, "lowest_mixture_of_other_formulas": [{"formula": "CmNbO4", "space_group": "C2/c", "share_of_atoms": 0.375, "formation_energy_eV_per_atom": -3.325, "structure_is_by_analogy": true}, {"formula": "Cm2Ti2O7", "space_group": "P2_1", "share_of_atoms": 0.344, "formation_energy_eV_per_atom": -3.513, "structure_is_by_analogy": true}, {"formula": "Cs2Ti2O5", "space_group": "C2/m", "share_of_atoms": 0.281, "formation_energy_eV_per_atom": -2.9, "structure_is_by_analogy": true}], "energy_above_that_mixture_meV_per_atom": 47}, "structure": {"cell": {"a": 5.456, "b": 5.423, "c": 15.435, "beta": 90.33}, "sites": [["Cs", "2a", 0, 0, 0], ["Cm", "2a", 0.0171, 0, 0.3362], ["Cm", "2a", 0.0297, 0, 0.6183], ["Ti", "2a", 0.5008, 0, 0.4889], ["Ti", "2a", 0.5042, 0, 0.2077], ["Nb", "2a", 0.4967, 0, 0.7696], ["O", "2a", 0.4723, 0, 0.6188], ["O", "2a", 0.4845, 0, 0.3691], ["O", "2a", 0.5014, 0, 0.0989], ["O", "2a", 0.4964, 0, 0.8837], ["O", "4b", 0.2272, 0.2427, 0.4995], ["O", "4b", 0.2367, 0.2467, 0.7377], ["O", "4b", 0.2541, 0.2515, 0.2439]], "relaxed_in": "r²SCAN", "before_relaxation": {"source": "a guess, made by putting other elements into another crystal's structure, with its cell estimated from like compounds, by learned potentials and a fit to DFT's volumes", "space_group": "Cm", "cell": {"a": 5.432, "b": 5.4, "c": 15.483, "beta": 90.83}, "sites": [["Cs", "2a", 0, 0, 0], ["Cm", "2a", 0.0183, 0, 0.3327], ["Cm", "2a", 0.029, 0, 0.6169], ["Ti", "2a", 0.4864, 0, 0.4876], ["Ti", "2a", 0.5014, 0, 0.2065], ["Nb", "2a", 0.5015, 0, 0.7679], ["O", "2a", 0.4682, 0, 0.6167], ["O", "2a", 0.4781, 0, 0.3675], ["O", "2a", 0.498, 0, 0.0976], ["O", "2a", 0.5038, 0, 0.8827], ["O", "4b", 0.2044, 0.2356, 0.4981], ["O", "4b", 0.2407, 0.247, 0.7344], ["O", "4b", 0.2516, 0.252, 0.2427]]}}, "notes_on_the_results": {"notes": ["Through its 10 O, Cm1 shares faces with 4 Cm and 5 Ti, edges with 1 Cm and 2 Ti, and corners with 6 Cm and 1 Ti. Through its 12 O, Cm2 shares faces with 4 Cm, 4 Ti and 4 Nb, an edge with 1 Cm, and corners with 6 Cm. Through its 6 O, Ti1 shares faces with 5 Cm, edges with 2 Cm, and corners with 1 Cm, 5 Ti (Ti–O–Ti 168 to 175°) and 1 Nb. Through its 6 O, Ti2 shares faces with 4 Cm, and corners with 5 Ti (Ti–O–Ti 148 to 175°). Through its 6 O, Nb shares faces with 4 Cm, and corners with 1 Ti and 4 Nb (Nb–O–Nb 151°). That count leaves out Cs.", "The formation energy is relative to bcc Cs, antiferromagnetic distorted double hcp Cm, ω-Ti (lower in r²SCAN than its usual form), bcc Nb and O₂ molecules.", "The relaxed crystal is itself among the listed phases, one built by analogy with a form of CsSm₂Ti₂NbO₁₀.", "Its band edges weren't searched for again with spin–orbit coupling, so its gap with that may be too wide."]}, "run_times": {"relaxation_and_ground_state": ["r²SCAN single point, 6 runs (16 atoms, spin-polarised): from 70 s (36 k-points, light settings) to 2.5 min (72 k-points, light settings) on 4 vCPUs (Intel Xeon), summing to 11 min.", "r²SCAN single point, 13 runs (spin-polarised): from 12 s (32 atoms, 25 k-points, light settings) to 2.4 min (16 atoms, 200 k-points) on 16 vCPUs, summing to 9.9 min.", "r²SCAN relaxation (16 atoms, 36 k-points, spin-polarised, 13 steps): 2.7 min on 16 vCPUs (Intel Xeon).", "r²SCAN single point with band energies, 3 runs (32 atoms, spin-polarised): from 1.7 min (100 k-points, bands at 5 k-points) to 2.1 min (100 k-points, bands at 54 k-points) on 16 vCPUs, summing to 5.5 min.", "r²SCAN+SOC single point with band energies (32 atoms, 20 k-points, bands at 8 k-points): 13 min on 16 vCPUs (Intel Xeon).", "Together these used 9.1 vCPU-hours."]}}